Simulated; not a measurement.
{"formula": "Li3LaSb2", "space_group": "P-3m1", "property": "effective masses", "method": {"name": "r²SCAN without spin–orbit coupling or phonons, as the bare bands' conductivity masses, averaged over each edge's carriers at 300 K", "program": "The DFT code and BoltzTraP2 26.3.1", "known_error": "In our tests against HSE06 with spin–orbit coupling, r²SCAN's mean masses were 8% off for the electrons of 12 semiconductors and 13% off for the holes of nine, which were mostly too light."}, "notes": ["A carrier's mass is the harmonic mean over directions.", "The distance to the next band is the least at one k-point, among the states within 0.1 eV of the edge.", "Spin–orbit coupling on its heavy atoms can change the masses markedly.", "The remaining notes are on the crystal's structure and ground state.", "With spin–orbit coupling a gap in r²SCAN is usually too narrow, so it needn't be nearer the real one than the gap without."], "caution": "The crystal's structure or ground state is in some doubt; see the notes after the results.", "structure": {"cell": {"a": 4.639, "c": 7.482}, "sites": [["Li", "1a", 0, 0, 0], ["Li", "2d", "1/3", "2/3", 0.1412], ["La", "1b", 0, 0, 0.5], ["Sb", "2d", "1/3", "2/3", 0.7586]], "relaxed_in": "r²SCAN", "starting_structure": "a calculated one from the Materials Project"}, "values": {"electron_mass_mₑ": 0.34, "electron_masses_by_direction_mₑ": {"in the ab plane": 0.31, "along c": 0.43}, "electron_density_of_states_mass_mₑ": 0.92, "effective_density_of_conduction_states_at_300_K_per_cm3": 2.2e+19, "conduction_bottom_at": "L", "distance_to_the_next_conduction_band_eV": 1.17, "hole_mass_mₑ": 0.41, "hole_masses_by_direction_mₑ": {"in the ab plane": 1.2, "along c": 0.18}, "hole_density_of_states_mass_mₑ": 0.96, "effective_density_of_valence_states_at_300_K_per_cm3": 2.4e+19, "valence_top_at": "Γ", "distance_to_the_next_valence_band_eV": 0.07}, "ground_state": {"method": "r²SCAN", "program": "dft", "energy_above_hull_meV_per_atom": 0, "magnetic_order": "none"}, "notes_on_the_results": {"notes": ["The remaining notes are on the crystal's structure and ground state.", "In r²SCAN, a gap as narrow as this crystal's is often half the real one, or less."]}, "run_times": {"this_property": ["r²SCAN single point with band energies, 3 runs (6 atoms, 240 k-points): from 14 s (bands at 54 k-points) to 21 s (bands at 252 k-points) on 4 vCPUs (Intel Xeon), summing to 51 s.", "r²SCAN single point with band energies, 3 runs (6 atoms, 240 k-points): from 5 s (bands at 261 k-points) to 17 s (bands at 320 k-points) on 16 vCPUs, summing to 33 s.", "BoltzTraP2, band interpolation and Boltzmann transport (6 atoms, 4 bands, 769 irreducible k-points): 38 s on 4 vCPUs (Intel Xeon).", "Together these used 15 vCPU-minutes."]}}